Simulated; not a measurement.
{"formula": "Pu7AsBr12", "space_group": "R-3", "property": "orbital make-up of the electronic states", "method": {"name": "r²SCAN+U (U = 1 eV on Pu), with Löwdin's projections of the states", "program": "dft", "known_error": "We haven't tested it with a U on an f shell, and without a U another choice of orbitals often changes a share by 10 to 60% of itself, and typically moves a centre by 0.1 eV, or by 0.3 for an early metal's d and 0.7 for a metal's p."}, "notes": ["The DFT code projects the states on free atoms' orbitals, made orthogonal by Löwdin's method, and our own script averages over energy, so counts and shares are approximate.", "A shell's centre is the mean energy of the middle 80% of its filled states, over all its element's atoms, and its marks are the means around their 10% and 90% points. Its count includes its share of the bonds, so a formally empty shell has one too.", "Energies are from the Fermi level, and states are counted down to −12 eV, or −17 for Pu 6d, As 4s, As 4p and Br 4p. A shell may have gaps between its marks, so its centre is a mean and needn't be a level. Weight in a distant band can pull a mark far out, and the centre too.", "The U lowers the filled states of the shell that it acts on and raises the empty ones, so these figures depend on its size.", "In reality the 5f states of Pu are much changed by spin–orbit coupling and by correlation, which are left out, so their figures are only a rough guide.", "Densities of states are of both spins, and are converged to about 5%, except beside narrow peaks and in dips. Those at the Fermi level are averaged over about 0.1 eV, so beside a steep edge they take in its tail.", "The rest of the states lies in shells that aren't named, such as most elements' outer s, or in no orbital, as between the atoms. Most metals' empty p shells aren't projected on, so their neighbours' counts and shares take in part of that weight.", "The d shell of Pu is wide enough to take in part of the neighbours' states, so its weight in the filled states and at the Fermi level can be too high.", "These states are calculated without spin–orbit coupling, which would split Br 4p.", "The remaining notes are on the crystal's structure and ground state.", "The ground state's moments on plutonium are the spins alone, without the orbital moments that spin–orbit coupling brings. The real moments on plutonium, and their order, may be quite different, and in many such metals they vanish.", "r²SCAN+U can choose the wrong magnetic order, or give one to a crystal that really has none."], "caution": "The crystal's structure or ground state is in some doubt; see the notes after the results.", "values": {"filled_shells": {"Pu 6d": {"electrons_per_atom": 1.4, "centre_eV": null, "lower_mark_eV": null, "upper_mark_eV": -1.1}, "Pu 5f": {"electrons_per_atom": 5.8, "centre_eV": -0.97, "lower_mark_eV": -1.7, "upper_mark_eV": -0.2}, "As 4s": {"electrons_per_atom": 1.3, "centre_eV": -10.88, "lower_mark_eV": -10.9, "upper_mark_eV": -10.5}, "As 4p": {"electrons_per_atom": 3.7, "centre_eV": -2.88, "lower_mark_eV": -3.6, "upper_mark_eV": -2.6}, "Br 4p": {"electrons_per_atom": 5.3, "centre_eV": -5.01, "lower_mark_eV": -5.8, "upper_mark_eV": -4.3}}, "states_at_the_fermi_level_per_eV_per_atom": 0.6, "mean_states_per_eV_per_atom_in_ranges_from_the_fermi_level": {"−1.5 to 0 eV": 1.32, "−0.3 to 0 eV": 1.18, "0 to 0.3 eV": 0.32, "0 to 1.5 eV": 0.51}, "shares_at_the_fermi_level_percent": {"Pu 5f": 82, "Pu 6d": 14, "Br 4p": 3, "As 4p": 1, "the rest": 1}, "states_at_the_fermi_level_per_eV_per_atom_of_its_element": {"Pu 6d": 0.23, "Pu 5f": 1.4, "As 4s": 0.001, "As 4p": 0.077, "Br 4p": 0.028}}, "structure": {"cell": {"a": 15.289, "c": 10.753}, "sites": [["Pu", "3a", 0, 0, 0], ["Pu", "18f", 0.0448, 0.1755, 0.3417], ["As", "3b", 0, 0, 0.5], ["Br", "18f", 0.0237, 0.5852, 0.1609], ["Br", "18f", 0.0449, 0.174, 0.8286]], "relaxed_in": "r²SCAN+U (U = 1 eV on Pu)", "starting_structure": "a calculated one from the Alexandria database"}, "ground_state": {"method": "r²SCAN+U", "program": "dft", "energy_above_hull_meV_per_atom": 4, "magnetic_order": "ferromagnetic"}, "notes_on_the_results": {"notes": ["Part of Pu 6d lies far down, among the s bands, which pull its lower mark down to −11.2 eV, and can pull its centre too, which comes out at −4.82 eV, so neither is given as a value.", "Within 1.5 eV of the Fermi level the density of states, per eV and atom and averaged over about 0.1 eV, is highest (2.77) at −1.45 eV. It stays above half of that from −1.53 to −1.32 eV, which reaches beyond those 1.5 eV. Within 1.5 eV of the Fermi level it is lowest (0.083) at +0.80 eV.", "The remaining notes are on the crystal's structure and ground state.", "The electrons with a U may settle in several states, and this is the lowest that a search found in this cell.", "The crystal comes out as a metal with its U, which suits insulators: a U favours moments, and an order of charges or orbitals that would open a gap can be missed.", "Spin–orbit coupling takes the ground state's density of states at the Fermi level from 0.60 to 0.91 per eV per atom. So large a change may come from a sharp peak, and is then unreliable."]}, "run_times": {"this_property": ["r²SCAN+U single point with density of states (20 atoms, 5×5×5 k-mesh, 8×8×8 k-mesh for the density of states, spin-polarised): 10 min on 16 vCPUs (Intel Xeon)."]}}